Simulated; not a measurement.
{"material": "amorphous Hf₂Ta₂O₉ on Si", "family": "amorphous insulators on silicon, germanium and other cubic channels", "design": {"channel": "Si", "host": "Ta", "guest": "Hf", "share": 0.5, "nitrogen": 0}, "what": "band alignment of amorphous Hf₂Ta₂O₉ and Si(001), as the mean of 10 stacks", "method": "A stack is periodic, with two abrupt interfaces on Si(001), and has no native oxide, interlayer, hydrogen or fixed charge. The insulator has just enough extra anions to take the electrons of the faces' cut bonds. The insulator was melted and quenched between the faces by the learned potential PET-MAD, with every mass set to 25 u, under restraints that keep the channel whole, its back bonds free of anions, the anions apart and the film unpolarised. Then r²SCAN relaxed it for up to about eight steps at one k-point, with the channel's inner planes held, and lined up the two sides by the potentials at their atoms. The insulator's edges are medians over 6 cells of the glass alone, which PET-MAD quenched and r²SCAN relaxed. They are from PBE0 with 1/ε∞ of exact exchange, in one snapshot of PET-MAD's zero-point and 300 K vibrations. The channel's edges are HSE06's at r²SCAN's lattice, with the valence edge raised as spin–orbit coupling raises r²SCAN's. The code is our DFT code, but for the channel's lattice and spin–orbit shift and the glass's ε∞, which are VASP's. The optical permittivity is from r²SCAN in VASP.", "check_against_measurements": {"summary": "This method failed its check, against internal photoemission from one group on 12 channels and photoemission from seven groups on silicon. Between channels, a change in the insulator's conduction edge over the channel's valence edge was 0.68 eV off (root mean square), where 0.5 was allowed and predicting no change gives 0.70. A change of insulator was 0.69 eV off for electrons, against 0.64, and 0.87 for holes, against 0.92. Without silica, both were about twice as far off as predicting no change. Against internal photoemission, the conduction edges of insulators other than silica lay 0.5 eV too low on silicon, on average, and 0.5 eV too high on germanium. Barriers for holes were 0.7 eV too high on average, and Al₂O₃'s and HfO₂'s on silicon 0.9 to 2.3 eV too high. Nine of the alloy channels weren't compared, SiGe among them. The channel's gap, which the barrier for electrons subtracts, is unchecked, as are the density, the permittivity and the bonds.", "properties": {}}, "caveats": ["The potential feels no long-range field, and it sets where the ions near the interface end up, and so the interface's dipole. Melting eight pairs again in r²SCAN moved their mean barriers by up to 0.7 eV, and the standard errors leave that out.", "A stack has a gap if r²SCAN gives it over 0.3 eV at its one k-point. The others are averaged in, and the mean is unsound if they are the majority.", "By our own rule, a cell is partly crystallised if its cations' strongest Bragg peak is over half a perfect crystal's. Glassy ones have 0.15 to 0.4 of it, and some lie between.", "The hybrid's gaps of these glasses can miss those of real films by about 2 eV either way. Silica's is 9.9 eV against a measured 8.9 (Afanas'ev and Stesmans, 2000)."], "against_photoemission": "This very pair wasn't compared. In the check's Al₂Hf₂O₇ on Si, the insulator's conduction edge over the channel's valence edge is 0.76 eV below one group's measured value, and the barrier for holes is 1.77 eV above one group's measured value. In the check's HfO₂ on Si, the insulator's conduction edge over the channel's valence edge is 0.65 eV below the median of 3 series of measurements (whose values span 0.1 eV), and the barrier for holes is 1.12 eV above the median of 6 series of measurements (whose values span 0.6 eV). In the check's Hf₀.₇Si₀.₃O₂ on Si, the insulator's conduction edge over the channel's valence edge is 0.37 eV below the median of 2 series of measurements (whose values span 0.5 eV), and the barrier for holes is 1.20 eV above the median of 2 series of measurements (whose values span 0.6 eV). In the check's Hf₀.₉Si₀.₁O₂ on Si, the insulator's conduction edge over the channel's valence edge is 0.25 eV below one group's measured value, and the barrier for holes is 0.63 eV above one group's measured value. In the check's Ta₂O₅ on Si, the barrier for holes is 0.53 eV above one group's measured value. This design may miss by another amount.", "percent_of_stacks_with_a_gap": 100.0, "channel_gap_ev": 1.117, "values": {"electron_barrier_ev": 1.043, "hole_barrier_ev": 3.718, "insulator_gap_ev": 5.878, "density_g_cm3": 7.559, "optical_permittivity": 3.904}, "standard_errors_of_sampling": {"electron_barrier_ev": 0.106, "hole_barrier_ev": 0.079, "insulator_gap_ev": 0.09, "density_g_cm3": 0.153, "optical_permittivity": 0.084}, "standard_deviation_between_stacks_ev": 0.237, "with_the_glass_edges_from": {"r2scan": {"electron_barrier_ev": 0.424, "hole_barrier_ev": 2.751}, "hse06": {"electron_barrier_ev": 0.745, "hole_barrier_ev": 3.433}, "dielectric_dependent_pbe0_at_rest": {"electron_barrier_ev": 1.168, "hole_barrier_ev": 3.847}}, "partly_crystallised_but_counted_with_the_rest": {"stacks": "0 of 10", "cells_of_the_glass": "0 of 6"}, "definitions": "The barrier for holes is the channel's valence edge less the insulator's, and that for electrons is the insulator's conduction edge less the channel's. By our own rule, the glass's valence edge passes over one filled level for every 20 anions, which in oxides usually puts it 0.2 to 0.7 eV under the highest, and with nitrogen can put it further. Its conduction edge passes over up to as many empty levels that are spread over fewer than ten atoms.", "run_times": ["r²SCAN and HSE06 on the channel's crystal in our DFT code (8 atoms): 26 s on 16 vCPUs (Intel Xeon).", "melt, quench and vibrations of the glass with PET-MAD, 6 runs (104 atoms): 1,534 to 1,599 s each on 4 vCPUs (AMD EPYC).", "r²SCAN relaxation of the glass in our DFT code, 6 runs (104 atoms): 231 to 659 s each on 16 vCPUs (AMD EPYC, Intel Xeon).", "levels of the glass in our DFT code, once with HSE06 and twice with dielectric-dependent PBE0, 6 runs (104 atoms): 315 to 992 s each on 16 vCPUs (AMD EPYC, Intel Xeon).", "melt and quench of the insulator on the channel with PET-MAD, 10 runs (208 atoms): 1,028 to 1,961 s each on 16 vCPUs (AMD EPYC, Intel Xeon).", "r²SCAN relaxation of the stack in our DFT code, 10 runs (208 atoms): 125 to 600 s each on 16 vCPUs (AMD EPYC, Intel Xeon)."]}